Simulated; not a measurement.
{"formula": "BaTe", "space_group": "Pm-3m", "property": "dielectric response", "method": {"name": "r²SCAN perturbation theory for the field, and r²SCAN+rVV10 finite displacements for the vibrations, at 0 K", "program": "dft", "known_error": "In our tests against measurements, in r²SCAN, electronic permittivities of main-group and closed-shell compounds were typically 4% too high (65 crystals), and static ones from 20 to 40 were 16% off (20, mostly measured at room temperature)."}, "notes": ["In our tests on crystals that have gaps under 1.5 eV and no Pb or Bi, the electronic permittivity was up to 40% off.", "The indices and the reflectance, at normal incidence, hold well below the gap and above the vibrations, and the polarisability is by Clausius and Mossotti's relation.", "The listed frequencies are harmonic, at Γ and transverse, with each degenerate set given once. Stability away from Γ wasn't calculated.", "The values leave out spin–orbit coupling.", "The remaining notes are on the crystal's structure and ground state.", "A real form can lie above another if it is made at high pressure or temperature. DFT can also misrank two forms, as r²SCAN puts rutile above anatase, and hcp Co above bcc.", "Without spin–orbit coupling, a narrow gap in r²SCAN+rVV10 of a compound of Sb, Te, Hg or Tl can be too wide as well as too narrow."], "caution": "Some of these results are doubtful; see the notes after them.", "structure": {"cell": {"a": 4.211}, "sites": [["Ba", "1a", 0, 0, 0], ["Te", "1b", 0.5, 0.5, 0.5]], "relaxed_in": "r²SCAN+rVV10", "starting_structure": "a calculated one from the Materials Project"}, "values": {"static_permittivity": 22.8, "electronic_permittivity": 7.12, "ionic_permittivity": 15.7, "refractive_index": 2.67, "principal_refractive_indices": [2.669, 2.669, 2.669], "birefringence": 0.0, "reflectance_below_the_gap": 0.207, "electronic_polarisability_Å3_per_formula_unit": 12.0, "static_permittivity_tensor": [[22.8, 0, 0], [0, 22.8, 0], [0, 0, 22.8]], "electronic_permittivity_tensor": [[7.12, 0, 0], [0, 7.12, 0], [0, 0, 7.12]], "born_charges_e": [{"site": "Ba", "mean": 2.96}, {"site": "Te", "mean": -2.96}], "infrared_active_frequencies_cm-1": [75], "permittivity_that_each_adds": [15.7], "other_optical_frequencies_cm-1": [], "highest_polar_longitudinal_frequency_cm-1": 133}, "measured": ["Measured on BaTe (rock-salt, Fm-3m): electronic permittivity 5.3.", "Measured on BaTe (Fm-3m): refractive index 2.44 (at 589 nm).", "Measured on BaTe (cubic, Fm-3m): refractive index 2.44 (at 589 nm, 298 K)."], "ground_state": {"method": "r²SCAN+rVV10", "program": "dft", "energy_above_hull_meV_per_atom": 140, "magnetic_order": "none"}, "notes_on_the_results": {"notes": ["The least direct gap is only 1.43 eV in r²SCAN+rVV10, whose gaps are usually too narrow, so the electronic permittivity and the figures that grow with it may be too large. In our tests r²SCAN's ε∞ was 7% above measurement in GaAs, but 29% in Cu₂O, whose band edge has d states.", "The ions' part of the static permittivity comes from the vibration at 75 cm⁻¹, whose kinetic energy is 52% Te and 48% Ba.", "The structure's symmetry forbids piezoelectricity.", "The remaining notes are on the crystal's structure and ground state.", "The crystal lies 140 meV per atom above another structure of this formula, a measured one (COD 9008602) in space group Fm-3m."]}, "run_times": {"this_property": ["r²SCAN+rVV10 finite-difference Γ-point phonons with their ground state (2 atoms, 500 k-points): 17 s on 4 vCPUs (AMD EPYC).", "r²SCAN DFPT permittivity and Born charges with their ground state (2 atoms, 500 k-points, further k-points of its own for the field's response): 26 s on 4 vCPUs (AMD EPYC).", "Together these used 2.9 vCPU-minutes."]}}